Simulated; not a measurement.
{"step": "AlCl2* → AlCl* + Cl*", "face": "Mo(111)", "about": "Part of a network of reactions for the thermal atomic layer deposition of Mo on itself. The slab was cut from the crystal at rev-vdW-DF2's lattice (a = 3.149 Å), and is 9.7 Å thick, with its lowest 50% of atoms held. In rev-vdW-DF2 its surface energy is 8% above that of the lowest face that was tried, (110). In rev-vdW-DF2's tests of this slab with Cl, CO and an adatom, a finer k-mesh than the energies' moved an energy of adsorption by up to 0.03 eV (1.5%), a wider cell (where the site was the same) by 0.010 eV (0.6%), and more held layers by 0.06 eV (3.7%), where the percentages are of those energies' mean size.", "method": "Plane-wave PAW DFT in our DFT code. rev-vdW-DF2 made the structures and vibrations, from starts that learned potentials proposed, and r²SCAN+rVV10, optB88-vdW and RPBE are single points on those structures. optB88-vdW is close kin to rev-vdW-DF2, so their agreement shows little, and RPBE has no dispersion, so it binds large fragments too weakly. A star marks what is adsorbed. Each fragment is alone in its cell on a clean face, where a film that grows is crowded and rough. Energies are electronic, with no zero-point energy unless they say so. The slab is Mo84, with its lowest 42 atoms held, in a cell of 1.20 nm² by 25 Å, with a dipole correction. Its k-mesh is 2×2 shifted for structures and 3×3 shifted for energies, which are extrapolated from a Gaussian smearing of 0.2 eV. Each energy had a search for lower electronic states. rev-vdW-DF2's also tested for a magnet, and the other methods have spin only where it found one. Wavenumbers are with the slab held still, so by the reduced mass the stretch of a bond to one of its atoms is too low, by up to about half where that atom is much the lighter. Reactants and products are each at their lowest found, and apart, from runs that aren't among those timed here. Atoms count as bonded within 1.22 times the sum of their covalent radii plus 0.1 Å, and hollows of different stacking aren't told apart.", "search": "The learned potential PET-MAD began 18 scans and 40 guesses with the bonds half made, and refined the lowest, which it also tried at 24 other places. Another learned potential climbed from 32 copies of the lowest tops. DFT tried 4 of the lowest paths, and a lower one may exist. Moves between sites and conformers are taken to be faster than the step. One calculator jumped between all these structures, which is the likely cause of any warning on its trajectory's energy.", "known_errors": ["Against 15 barriers of small molecules on Ru, Rh, Ir and NiAl, derived from measurements (three are those of functionals that match molecular beams, one of them RPBE), the mean absolute error was 0.41 eV (46% of the mean size) in rev-vdW-DF2, 0.50 (55%) in r²SCAN+rVV10, 0.35 (39%) in optB88-vdW and 0.16 (18%) in RPBE. On average rev-vdW-DF2 put the 7 from the gas 0.56 eV (77%) too low, the 5 splittings on the surface 0.29 eV (31%) too low and the 3 recombinations 0.28 eV (22%) too high. In rev-vdW-DF2, 29 differences between them of over 0.2 eV (0.87 on average) were 58% off, and 86% had the right sign. So rev-vdW-DF2 missed our pass mark (0.2 eV and 25%, with differences under 50% off and 85% right in sign). RPBE met it. Trends between faces are barely tested. No measured case had a halogen, a precursor or a large ligand, or was on Mo or a silicide.", "In all 26 whole reactions that were checked against tabulated enthalpies (of metal halides, carbonyls and RuO₄), all four methods put the way from the gaseous precursor to the film too far uphill, by a mean 1.6 to 1.9 eV a molecule (47% to 57% of the mean size). Their spread doesn't show this error, and how it's shared among the steps is unknown.", "A random 162 steps were searched again on PET-MAD alone, about three times as hard and from another seed. In rev-vdW-DF2 its top was over 0.1 eV lower (about 14% of a typical barrier) in 24, and that much higher in 11. Only 10 of the lower ones were converged saddles that lead to the products, and those were at most 0.5 eV lower.", "As a test of the program alone, VASP made r²SCAN+rVV10 single points on the same structures for 1099 steps of smaller fragments without spin. Its barriers differed from our DFT code's by a mean 0.004 eV (0.6% of their mean size), and by at most 0.03."], "outcome": "The top is a saddle that was converged on DFT's forces, with a negative curvature along its mode. DFT relaxations from its two sides gave the structures before and after it. Those could stop at 0.05 eV/Å, so either may be a shelf and no true minimum.", "top_above_the_reactants_eV": {"rev-vdW-DF2": 0.16, "r²SCAN+rVV10": 0.2, "optB88-vdW": 0.14, "RPBE": 0.12, "range": "0.08 eV, 52% of their mean size (0.06 eV without RPBE)"}, "reaction_energy_eV": {"rev-vdW-DF2": -0.28, "r²SCAN+rVV10": -0.34, "optB88-vdW": -0.27, "RPBE": -0.21, "range": "0.13 eV, 47% of their mean size (0.07 eV without RPBE)", "signs": "agree"}, "rates": {"about": "By transition-state theory, at kT/h over the highest in free energy of the top and the two sides, with no tunnelling, diffusion or count of equivalent paths. Where two fragments meet, a constant is per site, and is to be multiplied by both coverages. The adsorbate's atoms vibrate harmonically on a rigid slab, with imaginary modes and those under 50 cm⁻¹ raised to that, which understates the entropy of what is loosely bound.", "°C": [200, 300, 400], "forward": {"rev-vdW-DF2_zero_point_change_to_the_top_eV": -0.01, "rev-vdW-DF2_prefactor_over_the_top_at_300_°C_per_s": "4.0e+12", "log10_rate_constant_per_s": {"rev-vdW-DF2": [10.9, 11.2, 11.4], "r²SCAN+rVV10": [10.6, 10.9, 11.2], "optB88-vdW": [11.2, 11.4, 11.6], "RPBE": [11.4, 11.6, 11.8], "range": [0.8, 0.7, 0.6], "range_without_RPBE": [0.6, 0.5, 0.4]}}, "backward": {"rev-vdW-DF2_zero_point_change_to_the_top_eV": 0.0, "rev-vdW-DF2_prefactor_over_the_top_at_300_°C_per_s": "1.9e+12", "log10_rate_constant_per_s": {"rev-vdW-DF2": [7.5, 8.4, 9.0], "r²SCAN+rVV10": [6.5, 7.5, 8.2], "optB88-vdW": [7.9, 8.7, 9.2], "RPBE": [8.8, 9.4, 9.8], "range": [2.3, 1.9, 1.6], "range_without_RPBE": [1.4, 1.2, 1.0]}}}, "in_rev-vdW-DF2": {"apart": {"AlCl2*": "Al to 7 Mo; Cl to 1 Mo (×2)", "AlCl*": "Al to 7 Mo; Cl to 1 Mo", "Cl*": "Cl to 3 Mo"}, "along_the_path": {"before": {"eV_against_the_top_on_the_structures_mesh": -0.17, "parting_Al1–Cl3_Å": 2.36, "bonded": "Al to 7 Mo; Cl to 1 Mo (×2)"}, "top": {"eV_against_the_top_on_the_structures_mesh": 0.0, "parting_Al1–Cl3_Å": 3.71, "bonded": "Al to 7 Mo; Cl to 1 Mo (×2)"}, "after": {"eV_against_the_top_on_the_structures_mesh": -0.53, "parting_Al1–Cl3_Å": 4.7, "bonded": "Al to 7 Mo; Cl to 1 Mo; Cl to 3 Mo"}}, "at_the_top": {"bonds_to_the_slab_Å": {"Al1–Mo(s)": [2.62, 2.7, 2.8, 2.84, 3.0, 3.02, 3.13], "Cl2–Mo(s)": [2.52], "Cl3–Mo(s)": [2.32]}, "own_bonds_Å": {"Al1–Cl2": 2.33}, "bader_charge_e": -0.43, "bader_charges_e": {"Al1": 0.89, "Cl2": -0.75, "Cl3": -0.57}, "work_function_eV": {"clean": 4.27, "with_it": 4.72}, "d_band_centre_of_the_bonded_atoms_when_clean_eV": -0.17, "largest_move_of_a_slab_atom_Å": 0.19, "wavenumbers_cm-1": "47i 48 57 108 177 187 230 292 353", "structure_Å": "Al1 0.00 0.00 1.02; Cl2 -1.00 -1.51 2.47; Cl3 3.35 -0.85 2.36; Mo(s) 0.05 -0.10 -1.60; Mo(s) -2.46 0.39 -0.69; Mo(s) 0.87 -2.47 -0.69; Mo(s) 1.70 1.81 -0.66; Mo(s) -0.84 2.37 0.01; Mo(s) 2.60 -0.61 0.18; Mo(s) -1.70 -2.09 0.11"}}, "run_times": ["a search for a fragment's poses with the learned potential PET-MAD (87 atoms): 358 s on 16 vCPUs (AMD EPYC).", "a search for a step's saddles with the learned potential PET-MAD (87 atoms): 372 s on 16 vCPUs (AMD EPYC).", "rev-vdW-DF2 search for a saddle and its ends in our DFT code, with the learned potential PET-MAD choosing the steps, 2 runs (87 atoms): 678 to 3,100 s each on 16 vCPUs (AMD EPYC, Intel Xeon).", "rev-vdW-DF2 relaxation of a slab in our DFT code (84 atoms): 71 s on 16 vCPUs (Intel Xeon).", "rev-vdW-DF2 single point on a slab in our DFT code, with a search for lower electronic states, 3 runs (84 to 87 atoms): 55 to 929 s each on 16 vCPUs (AMD EPYC, Intel Xeon).", "r²SCAN+rVV10 single point on a slab in our DFT code, with a search for lower electronic states, 2 runs (84 to 87 atoms): 183 to 760 s each on 16 vCPUs (AMD EPYC, Intel Xeon).", "optB88-vdW single point on a slab in our DFT code, with a search for lower electronic states, 2 runs (84 to 87 atoms): 80 to 81 s each on 16 vCPUs (AMD EPYC, Intel Xeon).", "RPBE single point on a slab in our DFT code, with a search for lower electronic states, 2 runs (84 to 87 atoms): 109 to 168 s each on 16 vCPUs (AMD EPYC, Intel Xeon).", "searches for saddles and their ends with a learned potential, and not DFT (87 atoms): 20 s on one shared H100.", "rev-vdW-DF2 force constants of an adsorbate by finite differences in our DFT code (87 atoms): 940 s on 16 vCPUs (Intel Xeon)."]}